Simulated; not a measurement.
{"formula": "Ba4Nb4O11", "space_group": "P4/mmm", "property": "orbital make-up of the electronic states", "method": {"name": "r²SCAN, with Löwdin's projections of the states", "program": "our DFT code", "known_error": "In our tests on 61 crystals, our DFT code and VASP agreed within 0.05 eV on a centre and 1 point on a share nine times in ten, but another choice of orbitals often changes a share by 10 to 60% of itself, and typically moves a centre by 0.1 eV, or by 0.3 for an early metal's d and 0.7 for a metal's p."}, "notes": ["Our DFT code projects the states on free atoms' orbitals, made orthogonal by Löwdin's method, and our own script averages over energy, so counts and shares are approximate.", "A shell's centre is the mean energy of the middle 80% of its filled states, over all its element's atoms, and its marks are the means around their 10% and 90% points. Its count includes its share of the bonds, so a formally empty shell has one too.", "What a shell has below the lowest energy that is counted, as in the 2s bands of N, O and F, is left out, so its count can be short.", "Energies are from the Fermi level, and states are counted down to −12 eV, or −17 for Ba 5p. A shell may have gaps between its marks, so its centre is a mean and needn't be a level. Weight in a distant band can pull a mark far out, and the centre too.", "Densities of states are of both spins, and are converged to about 5%, except beside narrow peaks and in dips. Those at the Fermi level are averaged over about 0.1 eV, so beside a steep edge they take in its tail.", "The rest of the states lies in shells that aren't named, such as most elements' outer s, or in no orbital, as between the atoms. Most metals' empty p shells aren't projected on, so their neighbours' counts and shares take in part of that weight.", "The empty d shell of Ba is projected on for the shares, and not for the counts.", "The d shell of Ba is wide enough to take in part of the neighbours' states, so its weight at the Fermi level can be too high.", "These states are calculated without spin–orbit coupling, which would split Ba 5p."], "values": {"filled_shells": {"Ba 5p": {"electrons_per_atom": 5.9, "centre_eV": -13.87, "lower_mark_eV": -14.2, "upper_mark_eV": -12.3}, "Nb 4d": {"electrons_per_atom": 3.1, "centre_eV": -4.54, "lower_mark_eV": -7.7, "upper_mark_eV": -0.3}, "O 2p": {"electrons_per_atom": 5.0, "centre_eV": -5.7, "lower_mark_eV": -7.4, "upper_mark_eV": -4.4}}, "states_at_the_fermi_level_per_eV_per_atom": 0.22, "mean_states_per_eV_per_atom_in_ranges_from_the_fermi_level": {"−1.5 to 0 eV": 0.21, "−0.3 to 0 eV": 0.25, "0 to 0.3 eV": 0.25, "0 to 1.5 eV": 0.45}, "shares_at_the_fermi_level_percent": {"Nb 4d": 80, "O 2p": 12, "Ba 5d": 5, "the rest": 4}, "states_at_the_fermi_level_per_eV_per_atom_of_its_element": {"Ba 5d": 0.053, "Nb 4d": 0.85, "O 2p": 0.045}}, "structure": {"cell": {"a": 5.786, "c": 8.23}, "sites": [["Ba", "2e", 0, 0.5, 0.5], ["Ba", "2f", 0, 0.5, 0], ["Nb", "2g", 0, 0, 0.2488], ["Nb", "2h", 0.5, 0.5, 0.2469], ["O", "1a", 0, 0, 0], ["O", "1b", 0, 0, 0.5], ["O", "1c", 0.5, 0.5, 0], ["O", "8r", 0.2504, 0.2504, 0.2504]], "relaxed_in": "r²SCAN", "starting_structure": "a calculated one from the Open Quantum Materials Database"}, "ground_state": {"method": "r²SCAN", "program": "our DFT code", "energy_above_hull_meV_per_atom": 83, "magnetic_order": "none"}, "notes_on_the_results": {"notes": ["Within 1.5 eV of the Fermi level the density of states, per eV and atom and averaged over about 0.1 eV, is highest (0.73) at the upper end of that range. Within 1.5 eV of the Fermi level it is lowest (0.022) at the lower end of that range."]}, "run_times": {"this_property": ["Our DFT code, r²SCAN single point with density of states, 2 runs (19 atoms, 180 k-points, 1,152-point k-mesh for the density of states): 24 to 36 s each on 16 vCPUs (AMD EPYC).", "Of these, the runs added for the analysis of the shells (methods run: r²SCAN) used 9.6 vCPU-minutes.", "Of these, the runs added for the analysis of the Fermi level (methods run: r²SCAN) used 6.4 vCPU-minutes.", "A calculation may also rest on runs that weren't added for it."]}}